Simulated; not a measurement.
{"formula": "Pt2Cu2ZnGa2", "space_group": "C2/m", "property": "optical response and colour of a metal", "method": {"name": "r²SCAN", "program": "dft", "known_error": "In our tests on 21 metals, its reflectance near 633 nm missed the measured one by 4 percentage points in the median, but by 19 to 28 in copper, TiN and AuAl₂, and in an earlier test by 38 in VN."}, "notes": ["The spectrum is that of independent particles, without local fields or spin–orbit coupling. The free electrons' damping isn't calculated, but taken as 0.1 eV. The transitions between bands are smeared by 0.1 eV, and their lifetimes, which would smooth peaks and dips, are left out.", "A reflectance is a flat surface's at normal incidence, and the colour is that of its mirror reflection in daylight. They and ε are means over polarisations. The film is free-standing and has that mean ε, and the sunlight is AM1.5G. The sphere is far smaller than the wavelength, and a value for a range is a mean over photon energy.", "r²SCAN puts the filled d bands of Cu too high, so any transitions from them begin too low, in a true metal by some tenths of an eV.", "The lowest plasmon is taken as the first energy at which ε₁ rises through zero with an ε₂ under 2, or under 5 if that zero is sharp. The strongest peak of energy loss can lie far higher. Over 8 eV ε₁ often grazes zero, so the plasmon can be many eV wide, and another zero could have counted. Its energy hasn't been tested against measurement."], "values": {"unscreened_plasma_energy_of_free_electrons_eV": 6.44, "least_unscreened_plasma_energy_over_polarisations_eV": 4.76, "polarisation_of_plasmon_and_onset": "in the direction in which the crystal conducts best", "lowest_plasmon_eV": 16.51, "interband_onset_eV": null, "reflectance_percent": {"450 nm": 50, "550 nm": 59, "633 nm": 61, "650 nm": 62}, "permittivity_at_633_nm": {"ε1": -6.8, "ε2": 15}, "interband_ε2": {"0.5 eV": 70, "0.75 eV": 47, "1 eV": 29, "1.25 eV": 21, "1.5 eV": 18, "2 eV": 14, "3 eV": 9.9, "5 eV": 8.5}, "plasmonic_quality_−ε1/ε2_at_633_nm": 0.47, "colour_CIELAB": {"L*": 81, "a*": -1, "b*": 8, "C*": 8}, "sunlight_absorbed_by_an_opaque_piece_percent": 34, "daylight_through_a_10_nm_film_percent": 30, "width_of_hyperbolic_range_eV": 0.0, "absorption_of_a_small_sphere_in_water_um2_per_um3": {"400 to 700 nm": 20, "700 to 1350 nm": 4.7}, "mean_interband_ε2_from_800_to_2500_nm": 35}, "structure": {"cell": {"a": 7.96, "b": 3.857, "c": 6.4, "beta": 100.98}, "sites": [["Pt", "4i", 0.283, 0, 0.841], ["Cu", "4i", 0.1367, 0, 0.4239], ["Zn", "2a", 0, 0, 0], ["Ga", "4i", 0.4224, 0, 0.2853]], "relaxed_in": "r²SCAN", "starting_structure": "a calculated one from the Alexandria database"}, "ground_state": {"method": "r²SCAN", "program": "dft", "energy_above_hull_meV_per_atom": 62, "magnetic_order": "none"}, "notes_on_the_results": {"notes": ["The free electrons' plasma energy is 6.44 eV (7.9 at 4° from a, 6.2 along b and 4.8 nearly perpendicular to the ab plane). The plasmon is given for light polarised in the direction in which the crystal conducts best. With the transitions between bands, the lowest plasmon lies at 16.51 eV, where that polarisation's ε₁ rises through zero and ε₂, with the free electrons' part, is 1.2.", "For light polarised in the direction in which the crystal conducts best, the ε₂ of the transitions between bands is already over 1 at 0.3 eV, the lowest energy that is looked at, so no onset is given. A clear window, in which it stays under 1 just above the plasmon, is looked for only where the plasmon lies under 5 eV.", "At 633 nm, by axis, ε is −14 + 11i nearly perpendicular to the bc plane, −6.0 + 16i along b and −0.04 + 17i at 6° from c. Depending on the polarisation, the reflectance runs from 51 to 74%, a contrast of 24 points by the unrounded values.", "The absorption of a small sphere of it in water has no strong, clear peak between 0.5 and 5 eV, but rises to 53 μm² per μm³ by 5 eV. The sphere's plasmon needs ε₁ near −3.5 and a small ε₂.", "From 2.95 eV to 5.33 eV, ε₁ is negative for one polarisation and positive for another, and that is the widest of several such stretches. But to count as hyperbolic it has to be larger in size than ε₂ in both, and no such range is 0.05 eV wide. Within that stretch it comes nearest at 4.00 eV, where ε is −2.7 + 7.9i at 28° from a and 2.9 + 9.5i at 17° from c."]}, "run_times": {"this_property": ["r²SCAN single point with independent-particle optics (7 atoms, 675 k-points, 98 bands, k·p interpolation between the k-points): 1.9 min on 4 vCPUs (AMD EPYC)."]}}